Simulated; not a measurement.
{"formula": "Ga5As3S3", "space_group": "Pmm2", "property": "point defect", "of": {"defect": "S on As's site", "site": ["As", "1c", 0.5, 0, 0.2597]}, "method": {"name": "r²SCAN supercell at one k-point, searched from several starting structures in PBEsol, corrected for its size, and set against HSE06's band edges", "program": "VASP 6.6.1, with our DFT code for the band edges and the permittivity, and pydefect 0.10.1 for the correction"}, "notes": ["Charges from +1 to −1 were calculated, in a supercell of 55 atoms whose images lie 9.6 Å apart. There, at one mean-value k-point, away from Γ, VASP relaxed twelve defect structures with PBEsol, and then, with r²SCAN, the best at each charge that the defect held. A relaxation stops, often at its first step in the second functional, once it is predicted to gain under 4 meV more in the first or 8 meV in the second, and that gain is counted. One that runs out of steps may have up to 50 meV left. The size correction (after Kumagai and Oba) uses a static permittivity of 10.2 to 12.7 by axis. Of two sites it is on the one that is lowest at a charge of +1, by 0.01 eV in PBEsol. Its other charges were started only there, and on another site its levels may differ.", "Only the nearest neighbours are listed, so longer bonds may be left out.", "The remaining notes are on the crystal's structure and ground state.", "The gap in r²SCAN is typically 20 to 30% too narrow, by our tests."], "values": {"host_band_gap_eV": 1.71, "stable_charges": [1, 0], "transition_levels": [{"charges": "+1/0", "above_valence_band_eV": 1.69, "below_conduction_band_eV": 0.02, "kind": "shallow donor"}], "formation_energy_with_fermi_level_at_valence_band_top_eV": {"+1": -0.33, "0": 1.36, "-1": 3.11}, "formation_energy_with_fermi_level_in_mid_gap_eV": 0.52, "growth_for_these_energies": {"favours_the_defect": "most", "chemical_potentials_from_elements_at_0_K_eV": {"S": -0.95, "As": -0.31}, "in_equilibrium_with": ["the phases into which the crystal would decompose, in its place", "solid GaAs from the Materials Project", "solid GaS from the Materials Project"]}, "opposite_growth": {"chemical_potentials_from_elements_at_0_K_eV": {"S": -0.75, "As": 0.0}, "in_equilibrium_with": ["the phases into which the crystal would decompose, in its place", "elemental As", "solid GaAs from the Materials Project", "solid Ga₂S₃ from the Materials Project"], "adds_to_formation_energy_eV": 0.1}}, "structure": {"cell": {"a": 3.884, "b": 11.606, "c": 5.577}, "sites": [["Ga", "1a", 0, 0, 0], ["Ga", "2g", 0, 0.3454, 0.0274], ["Ga", "2h", 0.5, 0.1748, 0.5042], ["As", "1c", 0.5, 0, 0.2597], ["As", "2g", 0, 0.1767, 0.7627], ["S", "1b", 0, 0.5, 0.7964], ["S", "2h", 0.5, 0.3401, 0.2738]], "relaxed_in": "r²SCAN", "starting_structure": "a calculated one, made by putting other elements into a structure from the Materials Project or the Crystallography Open Database and relaxing it with the learned potential PET-OMat"}, "ground_state": {"method": "r²SCAN", "program": "our DFT code", "energy_above_hull_meV_per_atom": 20, "magnetic_order": "none"}, "notes_on_the_results": {"notes": ["Aligned by the mean electrostatic potential, HSE06's valence-band top lies 0.19 eV below r²SCAN's, and its conduction-band bottom 0.23 eV above r²SCAN's, whose gap is 1.29 eV with the supercell's settings. Unless it is said below, a deep level stays put while those edges move, so its depth changes by that edge's shift.", "The level (+1/0) is shallow: no deeper state of its electron was found by a search that began in PBEsol, and a hydrogen-like model with a calculated band mass of 0.17 free-electron masses binds it by roughly 0.019 eV. No negative state was found to be stable in the gap (though the crossing (+1/−1) lies only 0.01 eV inside the conduction band).", "At a charge of +1, it has 4 Ga at 2.43 to 2.47 Å, where As had 4 Ga at 2.43 Å.", "At a charge of −1 it or the atoms near it can rearrange, but the best such structure that was found misses being stable by 0.04 eV where it comes nearest: it has 4 Ga at 2.30 to 2.75 Å, where As had 4 Ga at 2.43 Å, and lies 0.6 Å off the site, and 2 Ga atoms have moved 0.6 to 0.8 Å off their sites.", "These energies put the crystal 20 meV per atom above its competing phases of other formulas, which is within the functional's error, so it is taken as level with them, which narrows the chemical potentials' range or fixes them.", "With the Fermi level less than 0.33 eV above the valence-band top its energy is below zero, so it would form until it had pushed the Fermi level back."], "on_the_method": {"known_error": "This sort of defect wasn't checked systematically, but donors' levels deeper than 0.1 eV were 0.4 eV from measured ones on average, and anion vacancies' 0.6 eV; formation energies were 0.5 eV off for Schottky and Frenkel pairs, nearly all in halides, and a like calculation of neutral oxygen vacancies was 0.8 eV off."}}, "run_times": {"this_property": ["Our DFT code, r²SCAN single point (11 atoms, 32 k-points): 12 s on 4 vCPUs (Intel Xeon).", "Our DFT code, HSE06 single point with band energies (11 atoms, 64 k-points, bands at 4 k-points): 1.8 min on 16 vCPUs (AMD EPYC).", "Our DFT code, r²SCAN single point with band energies (11 atoms, 72 k-points, bands at 4 k-points): 20 s on 4 vCPUs (Intel Xeon).", "Our DFT code, r²SCAN DFPT Γ-point phonons, permittivity and Born charges with their ground state (11 atoms, 100 k-points, further k-points of its own for the field's response): 2.2 min on 16 vCPUs (Intel Xeon).", "pydefect, finite-size charge corrections, 14 runs: 2 to 4 s each on 4 vCPUs, summing to 34 s.", "Its runs, timed or not, include those on the perfect crystal, and any on an element, but not those behind its hull of competing phases."]}}